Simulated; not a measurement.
{"formula": "Ba7In3O2", "space_group": "Cmmm", "property": "shifts of the vibrations at Γ with pressure", "method": {"name": "harmonic modes at Γ, from force constants by displacements in r²SCAN, in cells with 2% less and more volume, with the shape and atoms relaxed, in the same magnetic order", "program": "The DFT code, with our own scripts for the modes and their slopes", "known_error": "In our only test on a metal, Sb, the slope was nearly twice the measured one, while in 14 insulators without moments, half of 62 measured slopes, all under 10 cm⁻¹ per GPa, were met within 0.4."}, "notes": ["A Grüneisen parameter is −d ln ν/d ln V, and a slope is that times the frequency over the bulk modulus, both at zero pressure and 0 K.", "Under 50 cm⁻¹ neither a Grüneisen parameter nor a slope counts as a value, since a small error in the forces can change them much.", "In our tests, two codes' Grüneisen parameters differed by up to 0.15 for lines above 170 cm⁻¹, and mostly by up to 0.4 for those from 90 to 150, and none under 90 was compared. For a line near 90 cm⁻¹ that pressure softens fast, they were −5.9 and −4.4.", "In our tests on 20 non-magnetic metals in r²SCAN, 1.5 times the k-points along each axis changed the highest line's Grüneisen parameter by 3% or less in 18, and by 10 and 14% in the other two.", "The k-points can move a metal's low modes far: in our tests a denser mesh raised one by half in one metal, and made a large imaginary one real in another.", "Wavevectors q are in the reciprocal axes of the conventional cell."], "caution": "Some of these results are doubtful; see the notes after them.", "structure": {"cell": {"a": 5.395, "b": 26.651, "c": 5.594}, "sites": [["Ba", "2a", 0, 0, 0], ["Ba", "4i", 0, 0.2044, 0], ["Ba", "4i", 0, 0.4002, 0], ["Ba", "4j", 0, 0.1065, 0.5], ["In", "2c", 0.5, 0, 0.5], ["In", "4j", 0, 0.2916, 0.5], ["O", "4i", 0, 0.104, 0]], "relaxed_in": "r²SCAN", "starting_structure": "a calculated one from the Alexandria database"}, "values": {"highest_mode_slope_cm-1_per_GPa": 12.5, "highest_mode_gruneisen_parameter": 1.64, "least_gruneisen_parameter_of_modes_from_50_cm-1": 0.8, "modes": [{"frequency_cm-1": 31, "symmetry": "B1g", "allowed_in": "Raman", "gruneisen_parameter": null, "slope_cm-1_per_GPa": null, "kinetic_energy_and_motion": "Ba 79%, In 19%"}, {"frequency_cm-1": 37, "symmetry": "B3g", "allowed_in": "Raman", "gruneisen_parameter": null, "slope_cm-1_per_GPa": null, "kinetic_energy_and_motion": "Ba 98%"}, {"frequency_cm-1": 37, "symmetry": "B3u", "allowed_in": "infrared", "gruneisen_parameter": null, "slope_cm-1_per_GPa": null, "kinetic_energy_and_motion": "Ba 93%"}, {"frequency_cm-1": 38, "symmetry": "B1u", "allowed_in": "infrared", "gruneisen_parameter": null, "slope_cm-1_per_GPa": null, "kinetic_energy_and_motion": "Ba 79%, In 21%"}, {"frequency_cm-1": 44, "symmetry": "B2u", "allowed_in": "infrared", "gruneisen_parameter": null, "slope_cm-1_per_GPa": null, "kinetic_energy_and_motion": "Ba 99%"}, {"frequency_cm-1": 44, "symmetry": "B1u", "allowed_in": "infrared", "gruneisen_parameter": null, "slope_cm-1_per_GPa": null, "kinetic_energy_and_motion": "Ba 69%, In 30%"}, {"frequency_cm-1": 48, "symmetry": "B3u", "allowed_in": "infrared", "gruneisen_parameter": null, "slope_cm-1_per_GPa": null, "kinetic_energy_and_motion": "Ba 60%, In 40%"}, {"frequency_cm-1": 50, "symmetry": "Ag", "allowed_in": "Raman", "gruneisen_parameter": null, "slope_cm-1_per_GPa": null, "kinetic_energy_and_motion": "Ba 97%"}, {"frequency_cm-1": 50, "symmetry": "B3g", "allowed_in": "Raman", "gruneisen_parameter": null, "slope_cm-1_per_GPa": null, "kinetic_energy_and_motion": "Ba 78%, In 22%"}, {"frequency_cm-1": 57, "symmetry": "B1g", "allowed_in": "Raman", "gruneisen_parameter": 1.6, "slope_cm-1_per_GPa": 2.8, "kinetic_energy_and_motion": "Ba 57%, In 43%"}, {"frequency_cm-1": 60, "symmetry": "Ag", "allowed_in": "Raman", "gruneisen_parameter": 2.2, "slope_cm-1_per_GPa": 4.0, "kinetic_energy_and_motion": "Ba 99%"}, {"frequency_cm-1": 63, "symmetry": "B2u", "allowed_in": "infrared", "gruneisen_parameter": 2.4, "slope_cm-1_per_GPa": 4.5, "kinetic_energy_and_motion": "In 69%, Ba 31%"}, {"frequency_cm-1": 65, "symmetry": "B3u", "allowed_in": "infrared", "gruneisen_parameter": 1.8, "slope_cm-1_per_GPa": 3.6, "kinetic_energy_and_motion": "In 53%, Ba 47%"}, {"frequency_cm-1": 66, "symmetry": "B3u", "allowed_in": "infrared", "gruneisen_parameter": 2.0, "slope_cm-1_per_GPa": 4.1, "kinetic_energy_and_motion": "In 75%, Ba 25%"}, {"frequency_cm-1": 69, "symmetry": "B1u", "allowed_in": "infrared", "gruneisen_parameter": 2.4, "slope_cm-1_per_GPa": 5.0, "kinetic_energy_and_motion": "In 77%, Ba 23%"}, {"frequency_cm-1": 72, "symmetry": "B2u", "allowed_in": "infrared", "gruneisen_parameter": 1.9, "slope_cm-1_per_GPa": 4.2, "kinetic_energy_and_motion": "In 81%, Ba 19%"}, {"frequency_cm-1": 76, "symmetry": "B1g", "allowed_in": "Raman", "gruneisen_parameter": 1.9, "slope_cm-1_per_GPa": 4.5, "kinetic_energy_and_motion": "Ba 63%, In 37%"}, {"frequency_cm-1": 79, "symmetry": "Ag", "allowed_in": "Raman", "gruneisen_parameter": 1.8, "slope_cm-1_per_GPa": 4.2, "kinetic_energy_and_motion": "In 92%"}, {"frequency_cm-1": 82, "symmetry": "B3g", "allowed_in": "Raman", "gruneisen_parameter": 1.9, "slope_cm-1_per_GPa": 4.9, "kinetic_energy_and_motion": "In 74%, Ba 25%"}, {"frequency_cm-1": 92, "symmetry": "B1u", "allowed_in": "infrared", "gruneisen_parameter": 4.0, "slope_cm-1_per_GPa": 11.3, "kinetic_energy_and_motion": "Ba 80%; stretches Ba–O"}, {"frequency_cm-1": 93, "symmetry": "B3g", "allowed_in": "Raman", "gruneisen_parameter": 4.6, "slope_cm-1_per_GPa": 13.0, "kinetic_energy_and_motion": "Ba 86%; stretches Ba–O"}, {"frequency_cm-1": 97, "symmetry": "B1u", "allowed_in": "infrared", "gruneisen_parameter": 3.4, "slope_cm-1_per_GPa": 10.1, "kinetic_energy_and_motion": "Ba 52%, In 35%"}, {"frequency_cm-1": 101, "symmetry": "B2u", "allowed_in": "infrared", "gruneisen_parameter": 1.7, "slope_cm-1_per_GPa": 5.4, "kinetic_energy_and_motion": "Ba 78%, In 21%"}, {"frequency_cm-1": 102, "symmetry": "B1g", "allowed_in": "Raman", "gruneisen_parameter": 1.0, "slope_cm-1_per_GPa": 3.1, "kinetic_energy_and_motion": "Ba 98%"}, {"frequency_cm-1": 103, "symmetry": "B2u", "allowed_in": "infrared", "gruneisen_parameter": 1.4, "slope_cm-1_per_GPa": 4.4, "kinetic_energy_and_motion": "Ba 98%"}, {"frequency_cm-1": 106, "symmetry": "B3u", "allowed_in": "infrared", "gruneisen_parameter": 1.0, "slope_cm-1_per_GPa": 3.2, "kinetic_energy_and_motion": "Ba 100%"}, {"frequency_cm-1": 107, "symmetry": "Ag", "allowed_in": "Raman", "gruneisen_parameter": 1.4, "slope_cm-1_per_GPa": 4.5, "kinetic_energy_and_motion": "Ba 94%"}, {"frequency_cm-1": 139, "symmetry": "B3g", "allowed_in": "Raman", "gruneisen_parameter": 1.4, "slope_cm-1_per_GPa": 5.8, "kinetic_energy_and_motion": "O 86%; stretches Ba–O"}, {"frequency_cm-1": 143, "symmetry": "B1u", "allowed_in": "infrared", "gruneisen_parameter": 0.8, "slope_cm-1_per_GPa": 3.6, "kinetic_energy_and_motion": "O 74%, Ba 25%; stretches Ba–O"}, {"frequency_cm-1": 190, "symmetry": "B3u", "allowed_in": "infrared", "gruneisen_parameter": 2.26, "slope_cm-1_per_GPa": 13.1, "kinetic_energy_and_motion": "O 97%; stretches Ba–O"}, {"frequency_cm-1": 194, "symmetry": "B1g", "allowed_in": "Raman", "gruneisen_parameter": 2.34, "slope_cm-1_per_GPa": 13.9, "kinetic_energy_and_motion": "O 97%; stretches Ba–O"}, {"frequency_cm-1": 205, "symmetry": "B2u", "allowed_in": "infrared", "gruneisen_parameter": 1.54, "slope_cm-1_per_GPa": 9.6, "kinetic_energy_and_motion": "O 97%; stretches Ba–O"}, {"frequency_cm-1": 250, "symmetry": "Ag", "allowed_in": "Raman", "gruneisen_parameter": 1.64, "slope_cm-1_per_GPa": 12.5, "kinetic_energy_and_motion": "O 99%; stretches Ba–O"}], "bulk_modulus_GPa": 33, "percent_change_of_axes_for_1_percent_of_volume": {"a": 0.3, "b": 0.37, "c": 0.32}}, "ground_state": {"method": "r²SCAN", "program": "dft", "energy_above_hull_meV_per_atom": 8, "magnetic_order": "ferromagnetic", "kind_of_order_is_decided_in_this_method": false}, "notes_on_the_results": {"notes": ["If it's really a metal, free electrons largely hide the infrared lines.", "Its harmonic spectrum, by frozen waves, has a mode of 20i cm⁻¹ at q = (1/2, 1/2, 1/2), so the crystal may distort at 0 K, and all of this is for the undistorted structure. r²SCAN can invent an imaginary mode in a magnetic metal: in our test it gave a stable ferromagnet (hcp Co) a large one, in two programs.", "The remaining notes are on the crystal's structure and ground state.", "The magnetic order is undecided, since a rougher run with opposed spins, which are slight within the atomic spheres, ended near or below parallel spins and wasn't followed up. DFT often gives a metal weak moments that the real one lacks, so this one's may not be real."]}, "run_times": {"this_property": ["r²SCAN relaxation in a fixed cell, 6 runs (12 atoms, 270 k-points, spin-polarised): from 43 s (2 steps) to 91 s (4 steps) on 16 vCPUs (AMD EPYC), summing to 6.3 min.", "r²SCAN finite-difference Γ-point phonons with their ground state, 3 runs (12 atoms, 270 k-points, spin-polarised): 25 to 31 min each on 16 vCPUs (Intel Xeon), summing to 87 min.", "Together these used 25 vCPU-hours."]}}